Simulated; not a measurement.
{"formula": "Ca5Ga6O14", "space_group": "Cmc2_1", "property": "surface energy and band edges", "of": {"face": "(0 1 0)", "termination": "2 O (out of CaO2), with O at 0.18 Å, half a plane of Ga at 0.31 Å, Ca (out of CaO2) at 0.62 Å and 2 O at 1.06 Å beneath it as cut"}, "method": {"name": "r²SCAN on a slab, with HSE06 for the band edges that are marked so", "program": "dft", "known_error": "In our tests on ten faces, ionisation energies were on average 0.4 eV off in HSE06 and 0.8 in r²SCAN, and up to 1.1 and 1.7 too low (MgO), and seven faces' affinities 0.3 and 0.4 eV off on average, and up to 0.9 and 1.2; the surface energy is untested."}, "notes": ["Those differ slightly, which adds to the error of any difference between the runs, and can by itself fail a check.", "The band edges are the crystal's own, and leave out the face's states in the gap.", "The cut isn't flat, but goes round some atoms.", "The cut breaks 15.0 Ca–O (2.35 to 2.63 Å) and 5.0 Ga–O (1.88 to 1.90 Å) bonds per nm², for the two new faces together.", "The slab is bare and stoichiometric. A learned potential (PET-OMat) chose its cut and starting positions, from which r²SCAN relaxed it, with its middle held. A reconstruction may have been missed.", "The remaining notes are on the crystal's structure and ground state.", "The gap in r²SCAN is typically 20 to 30% too narrow, by our tests."], "caution": "Some of these results are doubtful; see the notes after them.", "values": {"surface_energy_J_per_m2": 1.2, "ionisation_energy_eV": 6.57, "electron_affinity_eV": 2.73, "ionisation_energy_hse06_eV": 7.31, "electron_affinity_hse06_eV": 2.4, "gap_at_face_eV": 2.63, "filled_surface_states_above_valence_top_eV": 1.02, "empty_surface_states_below_conduction_bottom_eV": 0.18, "tensile_surface_stress_averaged_over_directions_N_per_m": 0.5, "outer_atoms_move_out_from_slab_middle_A": {"O": -0.32}}, "structure": {"cell": {"a": 11.49, "b": 11.269, "c": 10.473}, "sites": [["Ca", "4a", 0, 0.0268, 0], ["Ca", "8b", 0.1427, 0.316, 0.0452], ["Ca", "8b", 0.1586, 0.3999, 0.4974], ["Ga", "4a", 0, 0.1997, 0.3049], ["Ga", "4a", 0, 0.4997, 0.2799], ["Ga", "8b", 0.1437, 0.1453, 0.7371], ["Ga", "8b", 0.244, 0.097, 0.2687], ["O", "4a", 0, 0.1129, 0.6723], ["O", "4a", 0, 0.2005, 0.1314], ["O", "4a", 0, 0.3534, 0.3672], ["O", "4a", 0, 0.4884, 0.1082], ["O", "8b", 0.1253, 0.1245, 0.3794], ["O", "8b", 0.1263, 0.4342, 0.8665], ["O", "8b", 0.1608, 0.1494, 0.9096], ["O", "8b", 0.2138, 0.2781, 0.6626], ["O", "8b", 0.2346, 0.028, 0.654]], "relaxed_in": "r²SCAN", "starting_structure": "a calculated one from the Materials Project", "slab": {"atoms": 150, "thickness_A": 16.9, "surface_cell": {"a": 10.47, "b": 11.49, "gamma": 90.0}}}, "ground_state": {"method": "r²SCAN", "program": "dft", "energy_above_hull_meV_per_atom": 2, "magnetic_order": "none"}, "notes_on_the_results": {"notes": ["The gap at the face isn't converged with thickness: a thinner slab's is at most 2.25 eV.", "The surface stress isn't converged with thickness: a thinner slab gives 0.8 N/m."]}, "run_times": {"this_property": ["The learned potential PET-OMat, first guess at the structure, which DFT may not use (50 atoms): 13 s on 4 vCPUs (Intel Xeon).", "The learned potential PET-OMat, screening and relaxations of candidate slabs, 6 runs: from 2.5 min (at most 128 atoms, 1 face) to 19 min (at most 200 atoms, 8 faces) on 16 vCPUs (AMD EPYC), summing to 47 min.", "r²SCAN relaxation in a fixed cell, 6 runs (4 k-points, cell with vacuum): from 46 s (100 atoms, 6 steps) to 2.5 min (150 atoms, 6 steps) on 16 vCPUs (AMD EPYC), summing to 9.0 min.", "r²SCAN single point, 13 runs: from 16 s (50 atoms, 3×3×3 k-mesh) to 1.7 min (150 atoms, 6 k-points, cell with vacuum) on 16 vCPUs (AMD EPYC), summing to 14 min.", "r²SCAN single point, 3 runs (50 atoms): from 35 s (18 k-points) to 49 s (20 k-points) on 4 vCPUs (AMD EPYC), summing to 2.1 min.", "r²SCAN single point with band energies, 3 runs (150 atoms, cell with vacuum): from 3.4 min (4 k-points, bands at 12 k-points) to 6.2 min (6 k-points, bands at 14 k-points) on 16 vCPUs (AMD EPYC), summing to 14 min.", "r²SCAN single point with band energies, 2 runs (50 atoms, bands at 1 k-point): 26 s (8 k-points) and 38 s (16 k-points) on 4 vCPUs (AMD EPYC).", "r²SCAN single point, 2 runs (100 atoms, cell with vacuum): 3.8 min (9 k-points) and 13 min (49 k-points) on 16 vCPUs (AMD EPYC).", "HSE06 single point with band energies (50 atoms, 8 k-points, bands at 1 k-point): 81 s on 16 vCPUs (AMD EPYC).", "HSE06 single point, 2 runs (100 atoms, 4 k-points, cell with vacuum): 89 min each on 32 vCPUs.", "Together these used 122 vCPU-hours.", "These runs were for 5 cuts of its faces together."]}}